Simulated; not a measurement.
{"series": "Capture at the levels of F_O in hexagonal La₂O₃", "what_changes": "the charge", "about": "These values are gathered from the members' own records, and the series may have further members that aren't given here. A pair of members is compared in the methods that have both. The methods disagree on it if two put it in opposite orders, each by more than any stated margin, and it's otherwise too close to tell if one is within that margin. Signs are counted likewise. A percentage is null where the mean size is within the margin. Agreement between methods doesn't show that they're right.", "quantities": [{"quantity": "the level above the valence band, in eV", "methods_and_checks": ["DFT, in supercells of 120 to 224 sites, with the screened hybrid HSE06, r²SCAN with 1/ε∞ of exact exchange (DD-r²SCAN), the middle-range hybrid HISS and plain r²SCAN. Each has its own band edges and its own curves, along the line between the two charges' minima. A small v is a vacancy. HSE06's levels passed their lab check, missing 55 measured ones, mostly in Si, Ge and GaN, by 0.13 eV on average (10% of the gap), while HISS's and r²SCAN's failed it. HSE06's differences within a host missed by 0.14 eV, nearly their own mean size, its only three in oxides were about 0.4 eV too shallow, and no gate oxide or silicon nitride was checked."], "members": [{"member": "(+1/0)", "note": "It lies on site 1 of O's 2 kinds (6 La at a mean 2.73 Å in the crystal). Its own record has further notes. The carrier lies on a few of the host's atoms, with much of it far from the defect. So this is probably the host's own polaron, held at most by the defect's charge and strain.", "HSE06": 4.87, "DD-r²SCAN": 5.39, "HISS": 5.54, "r²SCAN": 4.1}, {"member": "(0/-1)", "note": "It lies on site 1 of O's 2 kinds (6 La at a mean 2.73 Å in the crystal). Its own record has further notes. The carrier lies on a few of the host's atoms, with much of it far from the defect. So this is probably the host's own polaron, held at most by the defect's charge and strain. Its -1 is a form that was reached from a neighbouring charge, 0.17 eV (3% of the gap) under the search's, and other members may have such a form uncounted.", "HSE06": 4.96, "DD-r²SCAN": 5.53, "HISS": 5.65}], "agreement": {"margin": 0.03, "all methods": {"on_each_member's_sign": {"agree": 2, "disagree": 0}, "on_each_pair's_order": {"disagree": 0}}, "DD-r²SCAN against HSE06": {"on_each_member's_sign": {"agree": 2, "disagree": 0}, "on_each_pair's_order": {"disagree": 0}, "mean_difference": 0.545, "mean_absolute_difference_as_percent_of_the_mean_size": 11.1, "mean_absolute_difference_in_changes_between_members_as_percent_of_their_mean_size": 55.6}, "HISS against HSE06": {"on_each_member's_sign": {"agree": 2, "disagree": 0}, "on_each_pair's_order": {"disagree": 0}, "mean_difference": 0.68, "mean_absolute_difference_as_percent_of_the_mean_size": 13.8, "mean_absolute_difference_in_changes_between_members_as_percent_of_their_mean_size": 22.2}}}, {"quantity": "the mean of the two charges' relaxation energies, in eV", "methods_and_checks": ["DFT, in supercells of 120 to 224 sites, with the screened hybrid HSE06, r²SCAN with 1/ε∞ of exact exchange (DD-r²SCAN), the middle-range hybrid HISS and plain r²SCAN. Each has its own band edges and its own curves, along the line between the two charges' minima. A small v is a vacancy. These missed their lab check: 20 in HSE06, mostly in GaN, were too large by 0.17 eV on average (53% of their mean), as an offset and not a factor, though changes within a host were good to 28%."], "members": [{"member": "(+1/0)", "note": "It lies on site 1 of O's 2 kinds (6 La at a mean 2.73 Å in the crystal). Its own record has further notes. The carrier lies on a few of the host's atoms, with much of it far from the defect. So this is probably the host's own polaron, held at most by the defect's charge and strain. HSE06's, DD-r²SCAN's, HISS's and r²SCAN's rest on an extended curve.", "HSE06": 0.94, "r²SCAN": 0.75}, {"member": "(0/-1)", "note": "It lies on site 1 of O's 2 kinds (6 La at a mean 2.73 Å in the crystal). Its own record has further notes. The carrier lies on a few of the host's atoms, with much of it far from the defect. So this is probably the host's own polaron, held at most by the defect's charge and strain. Its -1 is a form that was reached from a neighbouring charge, 0.17 eV (3% of the gap) under the search's, and other members may have such a form uncounted.", "HSE06": 0.64, "DD-r²SCAN": 0.66, "HISS": 0.67}]}, {"quantity": "the classical barrier to capturing an electron, in eV, where the level is in the gap and the curves give one under 2.5", "methods_and_checks": ["DFT, in supercells of 120 to 224 sites, with the screened hybrid HSE06, r²SCAN with 1/ε∞ of exact exchange (DD-r²SCAN), the middle-range hybrid HISS and plain r²SCAN. Each has its own band edges and its own curves, along the line between the two charges' minima. A small v is a vacancy. These missed their lab check: half of 16 in HSE06 were 0.12 to 2.3 eV where the measured activation energy is under 0.09, so a high one doesn't show that the real capture is slow."], "members": [{"member": "(+1/0)", "note": "It lies on site 1 of O's 2 kinds (6 La at a mean 2.73 Å in the crystal). Its own record has further notes. The carrier lies on a few of the host's atoms, with much of it far from the defect. So this is probably the host's own polaron, held at most by the defect's charge and strain. HSE06's, DD-r²SCAN's, HISS's and r²SCAN's rest on an extended curve.", "HSE06": 0.08, "DD-r²SCAN": 0.02, "HISS": 0.09}, {"member": "(0/-1)", "note": "It lies on site 1 of O's 2 kinds (6 La at a mean 2.73 Å in the crystal). Its own record has further notes. The carrier lies on a few of the host's atoms, with much of it far from the defect. So this is probably the host's own polaron, held at most by the defect's charge and strain. Its -1 is a form that was reached from a neighbouring charge, 0.17 eV (3% of the gap) under the search's, and other members may have such a form uncounted.", "HSE06": 0.05, "DD-r²SCAN": 0.0, "HISS": 0.06}]}]}